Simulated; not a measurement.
{"material": "amorphous Ta₀.₇Mg₀.₃O₂.₀₅ on GaN", "family": "amorphous insulators on GaN and silicon carbide", "design": {"channel": "GaN", "host": "Ta", "guest": "Mg", "share": 0.3, "nitrogen": 0}, "what": "one periodic stack of amorphous Ta₀.₇Mg₀.₃O₂.₀₅ and GaN(0001), with two interfaces", "formula": "Ga120Mg11Ta26H18N120O85", "method": "Quenched from the melt with the learned potential PET-MAD, and partly relaxed in r²SCAN with the channel's inner planes held. The barriers use this stack's line-up, HSE06 edges for the channel, and dielectric-dependent PBE0 edges for the vibrating glass. The channel is two mirrored halves, whose backs are capped with hydrogen and face each other across a gap.", "check_against_measurements": {"summary": "Barriers for holes were compared with 18 photoemission values from three groups, mostly of simple oxides on GaN. A change of insulator within one group's values was 0.63 eV off, against 1.03 eV for predicting no change, but among the metal oxides alone it was hardly better than predicting no change. Barriers for electrons failed the same check (1.6 eV off, no better than no change), and oxynitrides, the interface's own dipole and the other properties are unchecked.", "properties": {"barrier for holes": {"bar": "missed, with an error in a change of 0.63 eV, where 0.5 was allowed and predicting no change gives 1.03", "least_change_taken_as_resolved": "0.65 eV"}}, "failed": {"barrier for electrons": "an error in a change of 1.63 eV, against a bar of 0.50 and 1.60 for predicting no change"}}, "known_limit": "Against 12 measured cases on GaN and SiC, ten of this method's conduction edges were within about 0.8 eV, as often high as low. MgO's was about 3 eV too low, and that of an oxide of Al and Ti 1.5 eV too high. So a change in the barrier for electrons between insulators was no better than predicting none.", "caveats": ["By our own rule, a cell is partly crystallised if its cations' strongest Bragg peak is over half a perfect crystal's. Glassy ones have 0.15 to 0.4 of it, and some lie between.", "The hybrid's gaps of these glasses can miss those of real films by about 2 eV either way. Silica's is 9.9 eV against a measured 8.9 (Afanas'ev and Stesmans, 2000), and MgO's barriers on GaN are 2.3 eV for holes and 0.1 for electrons, against a measured 1.2 and 2.8 (Supardan and colleagues, 2019)."], "against_photoemission": "This very pair wasn't compared. In the check's Ta₂O₅ on GaN, the insulator's conduction edge over the channel's valence edge is 0.78 eV above one group's measured value, and the barrier for holes is 0.44 eV above one group's measured value. This design may miss by another amount.", "quench_ps": 13.8, "partly_crystallised": false, "strongest_bragg_peak_of_the_cations": 0.227, "barriers_ev": {"electrons": 1.374, "holes": 1.439}, "r2scan_gap_at_one_k_point_ev": 2.325, "largest_force_left_ev_angstrom": 0.2, "structure_from_learned_potential": {"lattice_angstrom": [[9.567, 5.524, 0.0], [-9.567, 5.524, 0.0], [0.0, 0.0, 47.097]], "sites_fractional": [["Ga", 0.0005, 0.5053, 0.5927], ["Ga", 0.1637, 0.8348, 0.5956], ["Ga", 0.0024, 0.0042, 0.5944], ["Ga", 0.1581, 0.3275, 0.5935], ["Ga", 0.3303, 0.6689, 0.5955], ["Ga", 0.3332, 0.1696, 0.5944], ["Ga", 0.4993, 0.4986, 0.5995], ["Ga", 0.6655, 0.836, 0.5949], ["Ga", 0.498, 0.9997, 0.5959], ["Ga", 0.6727, 0.3354, 0.5964], ["Ga", 0.8339, 0.6704, 0.5959], ["Ga", 0.8339, 0.1721, 0.5971], ["N", 0.1682, 0.6715, 0.5813], ["N", 0.3314, 0.0008, 0.5828], ["N", 0.168, 0.1664, 0.5798], ["N", 0.3318, 0.4991, 0.5848], ["N", 0.4972, 0.8324, 0.5815], ["N", 0.5039, 0.3364, 0.5835], ["N", 0.6638, 0.666, 0.5836], ["N", 0.8338, 0.0043, 0.5832], ["N", 0.664, 0.1657, 0.5824], ["N", 0.8336, 0.5057, 0.5813], ["N", 0.9981, 0.8341, 0.5815], ["N", 0.997, 0.3369, 0.5808], ["Ga", 0.1673, 0.6677, 0.5401], ["Ga", 0.3332, 0.0, 0.5409], ["Ga", 0.1669, 0.1661, 0.5395], ["Ga", 0.334, 0.5, 0.5415], ["Ga", 0.4995, 0.8334, 0.5404], ["Ga", 0.5011, 0.3344, 0.5414], ["Ga", 0.666, 0.666, 0.5414], ["Ga", 0.8336, 0.0012, 0.541], ["Ga", 0.6664, 0.1666, 0.541], ["Ga", 0.8329, 0.5008, 0.5402], ["Ga", 0.9997, 0.833, 0.5404], ["Ga", 0.999, 0.3331, 0.54], ["N", 0.0, 0.5, 0.527], ["N", 0.1667, 0.8333, 0.527], ["N", 0.0, 0.0, 0.527], ["N", 0.1667, 0.3333, 0.527], ["N", 0.3333, 0.6667, 0.527], ["N", 0.3333, 0.1667, 0.527], ["N", 0.5, 0.5, 0.527], ["N", 0.6667, 0.8333, 0.527], ["N", 0.5, 0.0, 0.527], ["N", 0.6667, 0.3333, 0.527], ["N", 0.8333, 0.6667, 0.527], ["N", 0.8333, 0.1667, 0.527], ["Ga", 0.0, 0.5, 0.4854], ["Ga", 0.1667, 0.8333, 0.4854], ["Ga", 0.0, 0.0, 0.4854], ["Ga", 0.1667, 0.3333, 0.4854], ["Ga", 0.3333, 0.6667, 0.4854], ["Ga", 0.3333, 0.1667, 0.4854], ["Ga", 0.5, 0.5, 0.4854], ["Ga", 0.6667, 0.8333, 0.4854], ["Ga", 0.5, 0.0, 0.4854], ["Ga", 0.6667, 0.3333, 0.4854], ["Ga", 0.8333, 0.6667, 0.4854], ["Ga", 0.8333, 0.1667, 0.4854], ["N", 0.1667, 0.6667, 0.4719], ["N", 0.3333, 1.0, 0.4719], ["N", 0.1667, 0.1667, 0.4719], ["N", 0.3333, 0.5, 0.4719], ["N", 0.5, 0.8333, 0.4719], ["N", 0.5, 0.3333, 0.4719], ["N", 0.6667, 0.6667, 0.4719], ["N", 0.8333, 1.0, 0.4719], ["N", 0.6667, 0.1667, 0.4719], ["N", 0.8333, 0.5, 0.4719], ["N", 0.0, 0.8333, 0.4719], ["N", 1.0, 0.3333, 0.4719], ["Ga", 0.1667, 0.6667, 0.4303], ["Ga", 0.3333, 1.0, 0.4303], ["Ga", 0.1667, 0.1667, 0.4303], ["Ga", 0.3333, 0.5, 0.4303], ["Ga", 0.5, 0.8333, 0.4303], ["Ga", 0.5, 0.3333, 0.4303], ["Ga", 0.6667, 0.6667, 0.4303], ["Ga", 0.8333, 1.0, 0.4303], ["Ga", 0.6667, 0.1667, 0.4303], ["Ga", 0.8333, 0.5, 0.4303], ["Ga", 0.0, 0.8333, 0.4303], ["Ga", 1.0, 0.3333, 0.4303], ["N", 0.0, 0.5, 0.4167], ["N", 0.1667, 0.8333, 0.4167], ["N", 0.0, 0.0, 0.4167], ["N", 0.1667, 0.3333, 0.4167], ["N", 0.3333, 0.6667, 0.4167], ["N", 0.3333, 0.1667, 0.4167], ["N", 0.5, 0.5, 0.4167], ["N", 0.6667, 0.8333, 0.4167], ["N", 0.5, 0.0, 0.4167], ["N", 0.6667, 0.3333, 0.4167], ["N", 0.8333, 0.6667, 0.4167], ["N", 0.8333, 0.1667, 0.4167], ["Ga", 0.0, 0.5, 0.3752], ["Ga", 0.1667, 0.8333, 0.3752], ["Ga", 0.0, 0.0, 0.3752], ["Ga", 0.1667, 0.3333, 0.3752], ["Ga", 0.3333, 0.6667, 0.3752], ["Ga", 0.3333, 0.1667, 0.3752], ["Ga", 0.5, 0.5, 0.3752], ["Ga", 0.6667, 0.8333, 0.3752], ["Ga", 0.5, 0.0, 0.3752], ["Ga", 0.6667, 0.3333, 0.3752], ["Ga", 0.8333, 0.6667, 0.3752], ["Ga", 0.8333, 0.1667, 0.3752], ["N", 0.1667, 0.6667, 0.3616], ["N", 0.3333, 1.0, 0.3616], ["N", 0.1667, 0.1667, 0.3616], ["N", 0.3333, 0.5, 0.3616], ["N", 0.5, 0.8333, 0.3616], ["N", 0.5, 0.3333, 0.3616], ["N", 0.6667, 0.6667, 0.3616], ["N", 0.8333, 1.0, 0.3616], ["N", 0.6667, 0.1667, 0.3616], ["N", 0.8333, 0.5, 0.3616], ["N", 0.0, 0.8333, 0.3616], ["N", 1.0, 0.3333, 0.3616], ["H", 0.3333, 1.0, 0.3399], ["H", 0.1667, 0.1667, 0.3399], ["H", 0.3333, 0.5, 0.3399], ["H", 0.5, 0.8333, 0.3399], ["H", 0.6667, 0.6667, 0.3399], ["H", 0.6667, 0.1667, 0.3399], ["H", 0.8333, 0.5, 0.3399], ["H", 0.0, 0.8333, 0.3399], ["H", 1.0, 0.3333, 0.3399], ["Ga", 0.0014, 0.495, 0.9995], ["Ga", 0.1674, 0.829, 0.0013], ["Ga", 0.9976, 0.9958, 0.0002], ["Ga", 0.1678, 0.3331, 0.0005], ["Ga", 0.3365, 0.6625, 0.0005], ["Ga", 0.3348, 0.1652, 0.0021], ["Ga", 0.5016, 0.4974, 0.0022], ["Ga", 0.6651, 0.8293, 0.9986], ["Ga", 0.4994, 0.9943, 1.0], ["Ga", 0.6705, 0.3315, 0.9994], ["Ga", 0.8337, 0.6619, 0.0008], ["Ga", 0.8356, 0.1668, 0.9992], ["N", 0.168, 0.6626, 0.013], ["N", 0.3346, 0.9971, 0.0141], ["N", 0.1649, 0.1642, 0.0134], ["N", 0.3334, 0.4963, 0.015], ["N", 0.5006, 0.83, 0.0141], ["N", 0.5032, 0.3299, 0.0138], ["N", 0.6688, 0.666, 0.0136], ["N", 0.8327, 0.9972, 0.0128], ["N", 0.6663, 0.1625, 0.013], ["N", 0.836, 0.4965, 0.0143], ["N", 0.0001, 0.831, 0.0138], ["N", 0.0009, 0.3306, 0.0141], ["Ga", 0.1667, 0.6655, 0.0549], ["Ga", 0.3341, 0.9995, 0.0554], ["Ga", 0.166, 0.1666, 0.0551], ["Ga", 0.333, 0.4996, 0.0557], ["Ga", 0.5005, 0.8331, 0.0551], ["Ga", 0.5012, 0.333, 0.0553], ["Ga", 0.6673, 0.6675, 0.0551], ["Ga", 0.833, 0.9997, 0.0546], ["Ga", 0.6668, 0.1662, 0.0546], ["Ga", 0.8338, 0.4992, 0.0552], ["Ga", 0.9998, 0.8331, 0.0552], ["Ga", 0.9999, 0.333, 0.0551], ["N", 0.0, 0.5, 0.0687], ["N", 0.1667, 0.8333, 0.0687], ["N", 0.0, 0.0, 0.0687], ["N", 0.1667, 0.3333, 0.0687], ["N", 0.3333, 0.6667, 0.0687], ["N", 0.3333, 0.1667, 0.0687], ["N", 0.5, 0.5, 0.0687], ["N", 0.6667, 0.8333, 0.0687], ["N", 0.5, 0.0, 0.0687], ["N", 0.6667, 0.3333, 0.0687], ["N", 0.8333, 0.6667, 0.0687], ["N", 0.8333, 0.1667, 0.0687], ["Ga", 0.0, 0.5, 0.1103], ["Ga", 0.1667, 0.8333, 0.1103], ["Ga", 0.0, 0.0, 0.1103], ["Ga", 0.1667, 0.3333, 0.1103], ["Ga", 0.3333, 0.6667, 0.1103], ["Ga", 0.3333, 0.1667, 0.1103], ["Ga", 0.5, 0.5, 0.1103], ["Ga", 0.6667, 0.8333, 0.1103], ["Ga", 0.5, 0.0, 0.1103], ["Ga", 0.6667, 0.3333, 0.1103], ["Ga", 0.8333, 0.6667, 0.1103], ["Ga", 0.8333, 0.1667, 0.1103], ["N", 0.1667, 0.6667, 0.1239], ["N", 0.3333, 1.0, 0.1239], ["N", 0.1667, 0.1667, 0.1239], ["N", 0.3333, 0.5, 0.1239], ["N", 0.5, 0.8333, 0.1239], ["N", 0.5, 0.3333, 0.1239], ["N", 0.6667, 0.6667, 0.1239], ["N", 0.8333, 1.0, 0.1239], ["N", 0.6667, 0.1667, 0.1239], ["N", 0.8333, 0.5, 0.1239], ["N", 0.0, 0.8333, 0.1239], ["N", 1.0, 0.3333, 0.1239], ["Ga", 0.1667, 0.6667, 0.1654], ["Ga", 0.3333, 1.0, 0.1654], ["Ga", 0.1667, 0.1667, 0.1654], ["Ga", 0.3333, 0.5, 0.1654], ["Ga", 0.5, 0.8333, 0.1654], ["Ga", 0.5, 0.3333, 0.1654], ["Ga", 0.6667, 0.6667, 0.1654], ["Ga", 0.8333, 1.0, 0.1654], ["Ga", 0.6667, 0.1667, 0.1654], ["Ga", 0.8333, 0.5, 0.1654], ["Ga", 0.0, 0.8333, 0.1654], ["Ga", 1.0, 0.3333, 0.1654], ["N", 0.0, 0.5, 0.179], ["N", 0.1667, 0.8333, 0.179], ["N", 0.0, 0.0, 0.179], ["N", 0.1667, 0.3333, 0.179], ["N", 0.3333, 0.6667, 0.179], ["N", 0.3333, 0.1667, 0.179], ["N", 0.5, 0.5, 0.179], ["N", 0.6667, 0.8333, 0.179], ["N", 0.5, 0.0, 0.179], ["N", 0.6667, 0.3333, 0.179], ["N", 0.8333, 0.6667, 0.179], ["N", 0.8333, 0.1667, 0.179], ["Ga", 0.0, 0.5, 0.2206], ["Ga", 0.1667, 0.8333, 0.2206], ["Ga", 0.0, 0.0, 0.2206], ["Ga", 0.1667, 0.3333, 0.2206], ["Ga", 0.3333, 0.6667, 0.2206], ["Ga", 0.3333, 0.1667, 0.2206], ["Ga", 0.5, 0.5, 0.2206], ["Ga", 0.6667, 0.8333, 0.2206], ["Ga", 0.5, 0.0, 0.2206], ["Ga", 0.6667, 0.3333, 0.2206], ["Ga", 0.8333, 0.6667, 0.2206], ["Ga", 0.8333, 0.1667, 0.2206], ["N", 0.1667, 0.6667, 0.2342], ["N", 0.3333, 1.0, 0.2342], ["N", 0.1667, 0.1667, 0.2342], ["N", 0.3333, 0.5, 0.2342], ["N", 0.5, 0.8333, 0.2342], ["N", 0.5, 0.3333, 0.2342], ["N", 0.6667, 0.6667, 0.2342], ["N", 0.8333, 1.0, 0.2342], ["N", 0.6667, 0.1667, 0.2342], ["N", 0.8333, 0.5, 0.2342], ["N", 0.0, 0.8333, 0.2342], ["N", 1.0, 0.3333, 0.2342], ["H", 0.3333, 1.0, 0.2558], ["H", 0.1667, 0.1667, 0.2558], ["H", 0.3333, 0.5, 0.2558], ["H", 0.5, 0.8333, 0.2558], ["H", 0.6667, 0.6667, 0.2558], ["H", 0.6667, 0.1667, 0.2558], ["H", 0.8333, 0.5, 0.2558], ["H", 0.0, 0.8333, 0.2558], ["H", 1.0, 0.3333, 0.2558], ["O", 0.3591, 0.5012, 0.7179], ["O", 0.6219, 0.7953, 0.7773], ["Mg", 0.7094, 0.3081, 0.8822], ["Mg", 0.6968, 0.4266, 0.7179], ["O", 0.6564, 0.9838, 0.917], ["O", 0.078, 0.4983, 0.6802], ["O", 0.2962, 0.9804, 0.7079], ["O", 0.8762, 0.0501, 0.7872], ["O", 0.8409, 0.6874, 0.6369], ["Mg", 0.1136, 0.9614, 0.7734], ["O", 0.455, 0.9956, 0.7478], ["O", 0.8572, 0.7919, 0.6912], ["O", 0.9984, 0.3374, 0.8041], ["O", 0.5803, 0.3646, 0.7538], ["O", 0.436, 0.7714, 0.7428], ["Ta", 0.897, 0.6272, 0.8797], ["O", 0.9938, 0.4757, 0.9599], ["O", 0.3174, 0.6897, 0.6359], ["Ta", 0.3339, 0.6489, 0.8807], ["O", 0.183, 0.5932, 0.8581], ["Ta", 0.5861, 0.975, 0.8405], ["O", 0.0599, 0.2809, 0.7458], ["Ta", 0.1873, 0.9802, 0.8494], ["O", 0.3648, 0.3466, 0.9164], ["O", 0.8509, 0.1754, 0.9603], ["O", 0.8306, 0.2112, 0.6346], ["Ta", 0.8824, 0.371, 0.6573], ["O", 0.4915, 0.6738, 0.6762], ["O", 0.1276, 0.9855, 0.8137], ["O", 0.0166, 0.5241, 0.6324], ["O", 0.6652, 0.8432, 0.9597], ["O", 0.8884, 0.2445, 0.6884], ["O", 0.0347, 0.6041, 0.7953], ["Ta", 0.5035, 0.8379, 0.6561], ["O", 0.6385, 0.2199, 0.7192], ["O", 0.6773, 0.6787, 0.8204], ["O", 0.3181, 0.7741, 0.6875], ["Ta", 0.2208, 0.0913, 0.7161], ["Ta", 0.7252, 0.1223, 0.7072], ["O", 0.9926, 0.1656, 0.9174], ["Ta", 0.166, 0.9909, 0.9449], ["O", 0.1913, 0.4717, 0.9121], ["Ta", 0.3033, 0.8287, 0.7288], ["O", 0.087, 0.2405, 0.6278], ["O", 0.8559, 0.3271, 0.915], ["O", 0.4218, 0.5476, 0.8612], ["Mg", 0.6941, 0.5027, 0.6566], ["O", 0.1334, 0.8086, 0.6351], ["Mg", 0.4171, 0.3315, 0.7808], ["O", 0.4817, 0.9692, 0.6344], ["O", 0.8838, 0.4823, 0.8578], ["O", 0.4745, 0.6493, 0.9152], ["Mg", 0.6606, 0.1604, 0.938], ["O", 0.1741, 0.613, 0.7349], ["O", 0.0636, 0.7442, 0.6834], ["Mg", 0.8329, 0.0076, 0.9395], ["Mg", 0.4986, 0.2101, 0.8335], ["Mg", 0.1395, 0.4281, 0.7157], ["O", 0.6042, 0.9665, 0.686], ["Ta", 0.5565, 0.188, 0.7627], ["O", 0.8776, 0.6188, 0.7358], ["Ta", 0.848, 0.5029, 0.9398], ["O", 0.3055, 0.1412, 0.9631], ["O", 0.2377, 0.3799, 0.6677], ["O", 0.7342, 0.6342, 0.87], ["O", 0.711, 0.1862, 0.7773], ["O", 0.5193, 0.9467, 0.8047], ["Mg", 0.0308, 0.4944, 0.8296], ["Ta", 0.3561, 0.4947, 0.939], ["Ta", 0.1606, 0.6717, 0.6615], ["O", 0.1612, 0.8167, 0.7535], ["O", 0.888, 0.816, 0.7748], ["Ta", 0.7716, 0.8548, 0.8007], ["O", 0.021, 0.9837, 0.6332], ["O", 0.7431, 0.4769, 0.9064], ["O", 0.3662, 0.6605, 0.9619], ["O", 0.7577, 0.0492, 0.7387], ["O", 0.5105, 0.4888, 0.6392], ["Ta", 0.4339, 0.486, 0.6777], ["O", 0.5862, 0.4775, 0.6924], ["O", 0.7372, 0.9433, 0.8342], ["O", 0.3186, 0.2443, 0.6918], ["O", 0.5006, 0.9787, 0.9605], ["O", 0.0366, 0.8072, 0.8645], ["O", 0.7243, 0.3723, 0.6339], ["O", 0.3589, 0.9974, 0.8463], ["O", 0.9116, 0.4009, 0.7514], ["Ta", 0.8622, 0.7788, 0.7316], ["O", 0.4781, 0.4833, 0.9641], ["Ta", 0.0163, 0.3273, 0.9313], ["O", 0.2314, 0.0283, 0.9077], ["Ta", 0.3959, 0.2231, 0.8958], ["O", 0.1688, 0.8437, 0.9619], ["O", 0.8347, 0.6326, 0.9626], ["Ta", 0.1769, 0.1883, 0.6546], ["O", 0.8067, 0.4457, 0.6829], ["O", 0.9985, 0.9834, 0.959], ["O", 0.3516, 0.7844, 0.9099], ["O", 0.1745, 0.3623, 0.9612], ["O", 0.0322, 0.958, 0.7331], ["Mg", 0.5898, 0.9458, 0.7667], ["Ta", 0.9208, 0.2328, 0.773], ["O", 0.0879, 0.0282, 0.6812], ["Ta", 0.4786, 0.6248, 0.7462], ["O", 0.9927, 0.6505, 0.9146], ["Ta", 0.9859, 0.8328, 0.6595], ["O", 0.3123, 0.1825, 0.6335], ["O", 0.6398, 0.8386, 0.6336], ["O", 0.6663, 0.6911, 0.7338], ["O", 0.5071, 0.393, 0.8187], ["O", 0.5313, 0.1852, 0.9097], ["O", 0.4477, 0.165, 0.7935], ["O", 0.5363, 0.3445, 0.8685], ["O", 0.6428, 0.1627, 0.8507], ["O", 0.4673, 0.8112, 0.861], ["Ta", 0.5054, 0.8388, 0.9357], ["O", 0.2741, 0.1538, 0.7533], ["Ta", 0.5686, 0.5308, 0.8466], ["Ta", 0.018, 0.5904, 0.7576], ["O", 0.2603, 0.165, 0.8634], ["O", 0.413, 0.5053, 0.7751], ["O", 0.6974, 0.3352, 0.9606]]}, "structure_after_r2scan": {"lattice_angstrom": [[9.567, 5.524, 0.0], [-9.567, 5.524, 0.0], [0.0, 0.0, 47.097]], "sites_fractional": [["Ga", 1.0, 0.5056, 0.5927], ["Ga", 0.1628, 0.8344, 0.5957], ["Ga", 0.0025, 0.0052, 0.5946], ["Ga", 0.1573, 0.3264, 0.5946], ["Ga", 0.3309, 0.6689, 0.5957], ["Ga", 0.3334, 0.1688, 0.5945], ["Ga", 0.5007, 0.5002, 0.5991], ["Ga", 0.6657, 0.8361, 0.5952], ["Ga", 0.4987, 0.9999, 0.596], ["Ga", 0.6729, 0.3357, 0.5967], ["Ga", 0.8341, 0.6709, 0.5961], ["Ga", 0.8357, 0.1723, 0.5983], ["N", 0.1684, 0.6714, 0.5813], ["N", 0.3315, 0.0001, 0.5828], ["N", 0.1696, 0.1672, 0.5797], ["N", 0.3309, 0.4983, 0.5848], ["N", 0.4975, 0.8325, 0.5815], ["N", 0.5037, 0.3361, 0.5835], ["N", 0.6649, 0.6674, 0.5833], ["N", 0.8336, 0.0046, 0.5832], ["N", 0.6658, 0.1662, 0.5828], ["N", 0.8335, 0.506, 0.5813], ["N", 0.9982, 0.8342, 0.5814], ["N", 0.9972, 0.3373, 0.5812], ["Ga", 0.1674, 0.6678, 0.5402], ["Ga", 0.3331, 0.9999, 0.541], ["Ga", 0.1671, 0.1663, 0.5396], ["Ga", 0.3335, 0.4996, 0.5417], ["Ga", 0.4997, 0.8335, 0.5405], ["Ga", 0.5011, 0.3342, 0.5415], ["Ga", 0.6664, 0.6664, 0.5414], ["Ga", 0.8335, 0.0014, 0.5412], ["Ga", 0.6668, 0.1667, 0.5413], ["Ga", 0.8328, 0.501, 0.5404], ["Ga", 0.9996, 0.833, 0.5405], ["Ga", 0.999, 0.333, 0.5403], ["N", 0.0, 0.5, 0.527], ["N", 0.1667, 0.8333, 0.527], ["N", 0.0, 0.0, 0.527], ["N", 0.1667, 0.3333, 0.527], ["N", 0.3333, 0.6667, 0.527], ["N", 0.3333, 0.1667, 0.527], ["N", 0.5, 0.5, 0.527], ["N", 0.6667, 0.8333, 0.527], ["N", 0.5, 0.0, 0.527], ["N", 0.6667, 0.3333, 0.527], ["N", 0.8333, 0.6667, 0.527], ["N", 0.8333, 0.1667, 0.527], ["Ga", 0.0, 0.5, 0.4854], ["Ga", 0.1667, 0.8333, 0.4854], ["Ga", 0.0, 0.0, 0.4854], ["Ga", 0.1667, 0.3333, 0.4854], ["Ga", 0.3333, 0.6667, 0.4854], ["Ga", 0.3333, 0.1667, 0.4854], ["Ga", 0.5, 0.5, 0.4854], ["Ga", 0.6667, 0.8333, 0.4854], ["Ga", 0.5, 0.0, 0.4854], ["Ga", 0.6667, 0.3333, 0.4854], ["Ga", 0.8333, 0.6667, 0.4854], ["Ga", 0.8333, 0.1667, 0.4854], ["N", 0.1667, 0.6667, 0.4719], ["N", 0.3333, 1.0, 0.4719], ["N", 0.1667, 0.1667, 0.4719], ["N", 0.3333, 0.5, 0.4719], ["N", 0.5, 0.8333, 0.4719], ["N", 0.5, 0.3333, 0.4719], ["N", 0.6667, 0.6667, 0.4719], ["N", 0.8333, 1.0, 0.4719], ["N", 0.6667, 0.1667, 0.4719], ["N", 0.8333, 0.5, 0.4719], ["N", 0.0, 0.8333, 0.4719], ["N", 1.0, 0.3333, 0.4719], ["Ga", 0.1667, 0.6667, 0.4303], ["Ga", 0.3333, 1.0, 0.4303], ["Ga", 0.1667, 0.1667, 0.4303], ["Ga", 0.3333, 0.5, 0.4303], ["Ga", 0.5, 0.8333, 0.4303], ["Ga", 0.5, 0.3333, 0.4303], ["Ga", 0.6667, 0.6667, 0.4303], ["Ga", 0.8333, 1.0, 0.4303], ["Ga", 0.6667, 0.1667, 0.4303], ["Ga", 0.8333, 0.5, 0.4303], ["Ga", 0.0, 0.8333, 0.4303], ["Ga", 1.0, 0.3333, 0.4303], ["N", 0.0, 0.5, 0.4167], ["N", 0.1667, 0.8333, 0.4167], ["N", 0.0, 0.0, 0.4167], ["N", 0.1667, 0.3333, 0.4167], ["N", 0.3333, 0.6667, 0.4167], ["N", 0.3333, 0.1667, 0.4167], ["N", 0.5, 0.5, 0.4167], ["N", 0.6667, 0.8333, 0.4167], ["N", 0.5, 0.0, 0.4167], ["N", 0.6667, 0.3333, 0.4167], ["N", 0.8333, 0.6667, 0.4167], ["N", 0.8333, 0.1667, 0.4167], ["Ga", 0.0, 0.5, 0.3752], ["Ga", 0.1667, 0.8333, 0.3752], ["Ga", 0.0, 0.0, 0.3752], ["Ga", 0.1667, 0.3333, 0.3752], ["Ga", 0.3333, 0.6667, 0.3752], ["Ga", 0.3333, 0.1667, 0.3752], ["Ga", 0.5, 0.5, 0.3752], ["Ga", 0.6667, 0.8333, 0.3752], ["Ga", 0.5, 0.0, 0.3752], ["Ga", 0.6667, 0.3333, 0.3752], ["Ga", 0.8333, 0.6667, 0.3752], ["Ga", 0.8333, 0.1667, 0.3752], ["N", 0.1667, 0.6667, 0.3616], ["N", 0.3333, 1.0, 0.3616], ["N", 0.1667, 0.1667, 0.3616], ["N", 0.3333, 0.5, 0.3616], ["N", 0.5, 0.8333, 0.3616], ["N", 0.5, 0.3333, 0.3616], ["N", 0.6667, 0.6667, 0.3616], ["N", 0.8333, 1.0, 0.3616], ["N", 0.6667, 0.1667, 0.3616], ["N", 0.8333, 0.5, 0.3616], ["N", 0.0, 0.8333, 0.3616], ["N", 1.0, 0.3333, 0.3616], ["H", 0.3333, 1.0, 0.3399], ["H", 0.1667, 0.1667, 0.3399], ["H", 0.3333, 0.5, 0.3399], ["H", 0.5, 0.8333, 0.3399], ["H", 0.6667, 0.6667, 0.3399], ["H", 0.6667, 0.1667, 0.3399], ["H", 0.8333, 0.5, 0.3399], ["H", 0.0, 0.8333, 0.3399], ["H", 1.0, 0.3333, 0.3399], ["Ga", 0.0005, 0.4958, 0.9994], ["Ga", 0.167, 0.8311, 0.0006], ["Ga", 0.9969, 0.9968, 0.0003], ["Ga", 0.1675, 0.3343, 0.0003], ["Ga", 0.3361, 0.6637, 0.0001], ["Ga", 0.3338, 0.1659, 0.0019], ["Ga", 0.5004, 0.498, 0.0016], ["Ga", 0.6644, 0.8301, 0.9985], ["Ga", 0.4989, 0.9952, 0.9999], ["Ga", 0.6698, 0.3318, 0.9993], ["Ga", 0.8327, 0.6625, 0.0007], ["Ga", 0.8354, 0.1676, 0.9993], ["N", 0.1675, 0.6644, 0.0125], ["N", 0.334, 0.9981, 0.0138], ["N", 0.1645, 0.1653, 0.0134], ["N", 0.333, 0.4976, 0.0148], ["N", 0.5002, 0.8308, 0.0139], ["N", 0.5026, 0.3309, 0.0135], ["N", 0.6676, 0.6662, 0.0134], ["N", 0.8321, 0.9979, 0.0129], ["N", 0.6662, 0.1632, 0.013], ["N", 0.8354, 0.497, 0.0142], ["N", 0.9996, 0.8315, 0.0136], ["N", 0.0009, 0.3319, 0.0139], ["Ga", 0.1667, 0.6659, 0.0546], ["Ga", 0.3339, 0.9995, 0.0552], ["Ga", 0.1659, 0.1668, 0.0551], ["Ga", 0.3329, 0.4998, 0.0555], ["Ga", 0.5004, 0.8331, 0.055], ["Ga", 0.5011, 0.3332, 0.0551], ["Ga", 0.6671, 0.6674, 0.0549], ["Ga", 0.8328, 0.9997, 0.0546], ["Ga", 0.6667, 0.1662, 0.0546], ["Ga", 0.8337, 0.4993, 0.0551], ["Ga", 0.9998, 0.8331, 0.0551], ["Ga", 1.0, 0.3332, 0.0551], ["N", 0.0, 0.5, 0.0687], ["N", 0.1667, 0.8333, 0.0687], ["N", 0.0, 0.0, 0.0687], ["N", 0.1667, 0.3333, 0.0687], ["N", 0.3333, 0.6667, 0.0687], ["N", 0.3333, 0.1667, 0.0687], ["N", 0.5, 0.5, 0.0687], ["N", 0.6667, 0.8333, 0.0687], ["N", 0.5, 0.0, 0.0687], ["N", 0.6667, 0.3333, 0.0687], ["N", 0.8333, 0.6667, 0.0687], ["N", 0.8333, 0.1667, 0.0687], ["Ga", 0.0, 0.5, 0.1103], ["Ga", 0.1667, 0.8333, 0.1103], ["Ga", 0.0, 0.0, 0.1103], ["Ga", 0.1667, 0.3333, 0.1103], ["Ga", 0.3333, 0.6667, 0.1103], ["Ga", 0.3333, 0.1667, 0.1103], ["Ga", 0.5, 0.5, 0.1103], ["Ga", 0.6667, 0.8333, 0.1103], ["Ga", 0.5, 0.0, 0.1103], ["Ga", 0.6667, 0.3333, 0.1103], ["Ga", 0.8333, 0.6667, 0.1103], ["Ga", 0.8333, 0.1667, 0.1103], ["N", 0.1667, 0.6667, 0.1239], ["N", 0.3333, 1.0, 0.1239], ["N", 0.1667, 0.1667, 0.1239], ["N", 0.3333, 0.5, 0.1239], ["N", 0.5, 0.8333, 0.1239], ["N", 0.5, 0.3333, 0.1239], ["N", 0.6667, 0.6667, 0.1239], ["N", 0.8333, 1.0, 0.1239], ["N", 0.6667, 0.1667, 0.1239], ["N", 0.8333, 0.5, 0.1239], ["N", 0.0, 0.8333, 0.1239], ["N", 1.0, 0.3333, 0.1239], ["Ga", 0.1667, 0.6667, 0.1654], ["Ga", 0.3333, 1.0, 0.1654], ["Ga", 0.1667, 0.1667, 0.1654], ["Ga", 0.3333, 0.5, 0.1654], ["Ga", 0.5, 0.8333, 0.1654], ["Ga", 0.5, 0.3333, 0.1654], ["Ga", 0.6667, 0.6667, 0.1654], ["Ga", 0.8333, 1.0, 0.1654], ["Ga", 0.6667, 0.1667, 0.1654], ["Ga", 0.8333, 0.5, 0.1654], ["Ga", 0.0, 0.8333, 0.1654], ["Ga", 1.0, 0.3333, 0.1654], ["N", 0.0, 0.5, 0.179], ["N", 0.1667, 0.8333, 0.179], ["N", 0.0, 0.0, 0.179], ["N", 0.1667, 0.3333, 0.179], ["N", 0.3333, 0.6667, 0.179], ["N", 0.3333, 0.1667, 0.179], ["N", 0.5, 0.5, 0.179], ["N", 0.6667, 0.8333, 0.179], ["N", 0.5, 0.0, 0.179], ["N", 0.6667, 0.3333, 0.179], ["N", 0.8333, 0.6667, 0.179], ["N", 0.8333, 0.1667, 0.179], ["Ga", 0.0, 0.5, 0.2206], ["Ga", 0.1667, 0.8333, 0.2206], ["Ga", 0.0, 0.0, 0.2206], ["Ga", 0.1667, 0.3333, 0.2206], ["Ga", 0.3333, 0.6667, 0.2206], ["Ga", 0.3333, 0.1667, 0.2206], ["Ga", 0.5, 0.5, 0.2206], ["Ga", 0.6667, 0.8333, 0.2206], ["Ga", 0.5, 0.0, 0.2206], ["Ga", 0.6667, 0.3333, 0.2206], ["Ga", 0.8333, 0.6667, 0.2206], ["Ga", 0.8333, 0.1667, 0.2206], ["N", 0.1667, 0.6667, 0.2342], ["N", 0.3333, 1.0, 0.2342], ["N", 0.1667, 0.1667, 0.2342], ["N", 0.3333, 0.5, 0.2342], ["N", 0.5, 0.8333, 0.2342], ["N", 0.5, 0.3333, 0.2342], ["N", 0.6667, 0.6667, 0.2342], ["N", 0.8333, 1.0, 0.2342], ["N", 0.6667, 0.1667, 0.2342], ["N", 0.8333, 0.5, 0.2342], ["N", 0.0, 0.8333, 0.2342], ["N", 1.0, 0.3333, 0.2342], ["H", 0.3333, 1.0, 0.2558], ["H", 0.1667, 0.1667, 0.2558], ["H", 0.3333, 0.5, 0.2558], ["H", 0.5, 0.8333, 0.2558], ["H", 0.6667, 0.6667, 0.2558], ["H", 0.6667, 0.1667, 0.2558], ["H", 0.8333, 0.5, 0.2558], ["H", 0.0, 0.8333, 0.2558], ["H", 1.0, 0.3333, 0.2558], ["O", 0.3325, 0.4984, 0.7135], ["O", 0.6051, 0.7996, 0.7774], ["Mg", 0.7048, 0.3084, 0.8805], ["Mg", 0.6818, 0.4179, 0.7176], ["O", 0.6555, 0.9872, 0.9172], ["O", 0.0798, 0.4979, 0.6793], ["O", 0.2769, 0.9941, 0.7081], ["O", 0.903, 0.0608, 0.7885], ["O", 0.8406, 0.6848, 0.6368], ["Mg", 0.0564, 0.0168, 0.7755], ["O", 0.4339, 0.9989, 0.7463], ["O", 0.8506, 0.7786, 0.6916], ["O", 0.9913, 0.3424, 0.8049], ["O", 0.5615, 0.3531, 0.7528], ["O", 0.4207, 0.7755, 0.7395], ["Ta", 0.8894, 0.624, 0.8796], ["O", 0.9903, 0.4757, 0.9598], ["O", 0.3206, 0.6932, 0.6357], ["Ta", 0.3291, 0.6563, 0.8799], ["O", 0.1737, 0.5976, 0.8586], ["Ta", 0.533, 0.9736, 0.8354], ["O", 0.0484, 0.2726, 0.7473], ["Ta", 0.1819, 0.9587, 0.8456], ["O", 0.3583, 0.3486, 0.9148], ["O", 0.8506, 0.1763, 0.9604], ["O", 0.8274, 0.2117, 0.636], ["Ta", 0.8807, 0.3736, 0.6578], ["O", 0.4898, 0.6751, 0.676], ["O", 0.115, 0.98, 0.8124], ["O", 0.0148, 0.5238, 0.6323], ["O", 0.6641, 0.8446, 0.9596], ["O", 0.8925, 0.2535, 0.6909], ["O", 0.0292, 0.6096, 0.7947], ["Ta", 0.5076, 0.8434, 0.6567], ["O", 0.6364, 0.2166, 0.7206], ["O", 0.6774, 0.7039, 0.8244], ["O", 0.32, 0.7897, 0.686], ["Ta", 0.1909, 0.095, 0.7177], ["Ta", 0.7276, 0.1256, 0.7088], ["O", 0.99, 0.1663, 0.9167], ["Ta", 0.1623, 0.9974, 0.9442], ["O", 0.1862, 0.4731, 0.9125], ["Ta", 0.2833, 0.8354, 0.7263], ["O", 0.0616, 0.2141, 0.6256], ["O", 0.8525, 0.326, 0.9149], ["O", 0.4087, 0.545, 0.8625], ["Mg", 0.691, 0.5035, 0.6571], ["O", 0.1327, 0.8052, 0.6351], ["Mg", 0.409, 0.3429, 0.7789], ["O", 0.4845, 0.9721, 0.6345], ["O", 0.8711, 0.4783, 0.8569], ["O", 0.4717, 0.6537, 0.9149], ["Mg", 0.6618, 0.1622, 0.9377], ["O", 0.1649, 0.6194, 0.7338], ["O", 0.0641, 0.7403, 0.684], ["Mg", 0.8303, 0.0086, 0.9391], ["Mg", 0.4858, 0.2448, 0.8332], ["Mg", 0.0977, 0.422, 0.7185], ["O", 0.6118, 0.9714, 0.6866], ["Ta", 0.5416, 0.1819, 0.7648], ["O", 0.8521, 0.6099, 0.7375], ["Ta", 0.8447, 0.503, 0.9398], ["O", 0.3022, 0.1447, 0.9628], ["O", 0.2568, 0.3855, 0.6535], ["O", 0.7325, 0.6432, 0.872], ["O", 0.7089, 0.2012, 0.7782], ["O", 0.4906, 0.9621, 0.7983], ["Mg", 0.026, 0.5025, 0.829], ["Ta", 0.3527, 0.4954, 0.9381], ["Ta", 0.1631, 0.6732, 0.6606], ["O", 0.1303, 0.8115, 0.7484], ["O", 0.8599, 0.8147, 0.7742], ["Ta", 0.7505, 0.8641, 0.8013], ["O", 0.0199, 0.9744, 0.6327], ["O", 0.7392, 0.474, 0.9065], ["O", 0.3633, 0.663, 0.9614], ["O", 0.7506, 0.0512, 0.7416], ["O", 0.5235, 0.4997, 0.6382], ["Ta", 0.4229, 0.4829, 0.6752], ["O", 0.563, 0.4563, 0.6914], ["O", 0.7015, 0.9676, 0.8277], ["O", 0.2703, 0.2497, 0.6923], ["O", 0.4991, 0.9805, 0.9605], ["O", 0.0281, 0.8025, 0.8639], ["O", 0.7232, 0.3742, 0.6341], ["O", 0.3212, 0.9213, 0.8405], ["O", 0.9189, 0.406, 0.7494], ["Ta", 0.8431, 0.7744, 0.733], ["O", 0.4736, 0.4841, 0.9635], ["Ta", 0.0132, 0.3271, 0.9312], ["O", 0.2259, 0.0439, 0.9065], ["Ta", 0.3988, 0.2269, 0.8951], ["O", 0.1671, 0.8512, 0.9612], ["O", 0.8302, 0.6325, 0.9625], ["Ta", 0.1656, 0.1772, 0.6527], ["O", 0.8017, 0.4448, 0.6835], ["O", 0.9965, 0.9879, 0.9593], ["O", 0.3533, 0.7939, 0.909], ["O", 0.1726, 0.3626, 0.961], ["O", 0.0023, 0.9681, 0.733], ["Mg", 0.5603, 0.9325, 0.7631], ["Ta", 0.9121, 0.234, 0.7742], ["O", 0.0742, 0.0183, 0.6806], ["Ta", 0.4549, 0.6235, 0.7409], ["O", 0.9879, 0.6493, 0.9144], ["Ta", 0.9818, 0.8269, 0.6607], ["O", 0.3054, 0.1697, 0.6337], ["O", 0.6416, 0.8415, 0.6338], ["O", 0.6473, 0.6922, 0.7316], ["O", 0.5052, 0.4227, 0.8177], ["O", 0.5324, 0.1898, 0.909], ["O", 0.4346, 0.1794, 0.7949], ["O", 0.5385, 0.367, 0.8691], ["O", 0.5957, 0.1581, 0.8492], ["O", 0.4627, 0.8052, 0.858], ["Ta", 0.5039, 0.8404, 0.9355], ["O", 0.246, 0.1658, 0.7545], ["Ta", 0.5647, 0.545, 0.8484], ["Ta", 0.0088, 0.5984, 0.7568], ["O", 0.3053, 0.1505, 0.8577], ["O", 0.3949, 0.5099, 0.7708], ["O", 0.6944, 0.3342, 0.9605]]}, "definitions": "The barrier for holes is the channel's valence edge less the insulator's, and that for electrons is the insulator's conduction edge less the channel's. By our own rule, the glass's valence edge passes over one filled level for every 20 anions, which in oxides usually puts it 0.2 to 0.7 eV under the highest, and with nitrogen can put it further. Its conduction edge passes over up to as many empty levels that are spread over fewer than ten atoms.", "run_times": ["r²SCAN and HSE06 on the channel's crystal (4 atoms): 11 s on 16 vCPUs (Intel Xeon).", "melt, quench and vibrations of the glass with PET-MAD, 6 runs (104 atoms): 2,149 to 2,491 s each on 4 vCPUs (AMD EPYC).", "r²SCAN relaxation of the glass in the DFT code, 6 runs (104 atoms): 191 to 600 s each on 16 vCPUs (AMD EPYC, Intel Xeon).", "levels of the glass in the DFT code, once with HSE06 and twice with dielectric-dependent PBE0, 6 runs (104 atoms): 211 to 455 s each on 16 vCPUs (AMD EPYC, Intel Xeon).", "melt and quench of the insulator on the channel with PET-MAD, 10 runs (290 atoms): 574 to 5,122 s each on 16 vCPUs (AMD EPYC, Intel Xeon).", "r²SCAN relaxation of the stack in the DFT code, 10 runs (380 atoms): 436 to 2,173 s each on 16 vCPUs (AMD EPYC, Intel Xeon)."]}